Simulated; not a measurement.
{"formula": "YMg2Al", "space_group": "F-43m", "property": "plasma frequency and Fermi velocity", "method": {"name": "r²SCAN", "program": "The DFT code and BoltzTraP2 26.3.1", "known_error": "In our tests on 28 metals, its plasma frequencies missed the measured ones by 13% in the median and were mostly too high, most of all in the magnets Fe and FeSn, at 1.7 and 2.6 times the measured."}, "notes": ["BoltzTraP2 interpolated the bands from 1240 irreducible k-points. The sums over the Fermi surface are at 300 K, without spin–orbit coupling. The plasma frequency is Drude's, unscreened. All electrons are taken to have one mean free path λ, which isn't calculated. Correlations that make electrons heavier are left out."], "caution": "The crystal's structure or ground state is in some doubt; see the notes after the results.", "structure": {"cell": {"a": 7.091}, "sites": [["Y", "4a", 0, 0, 0], ["Mg", "4b", 0.5, 0.5, 0.5], ["Mg", "4c", 0.25, 0.25, 0.25], ["Al", "4d", 0.75, 0.75, 0.75]], "relaxed_in": "r²SCAN", "starting_structure": "a calculated one from the Open Quantum Materials Database"}, "values": {"plasma_frequency_eV": 3.43, "rms_fermi_velocity_1e5_m_per_s": 6.58, "resistivity_times_mean_free_path_1e-16_ohm_m2": 28.1}, "ground_state": {"method": "r²SCAN", "program": "dft", "energy_above_hull_meV_per_atom": 92, "magnetic_order": "none"}, "notes_on_the_results": {"notes": ["On their own k-mesh, these sums have 0.23 states per eV and atom at the Fermi level.", "The remaining notes are on the crystal's structure and ground state.", "Another structure of this formula, one from Alexandria in space group Pmmm, lies 41 meV per atom below the crystal."]}, "run_times": {"this_property": ["r²SCAN single point with band energies, 8 runs (4 atoms, 8×8×8 k-mesh): from 7 s (bands at 35 k-points) to 24 s (bands at 320 k-points) on 4 vCPUs (Intel Xeon), summing to 2.1 min.", "r²SCAN single point with band energies (4 atoms, 8×8×8 k-mesh, bands at 1,240 k-points): 10 s on 16 vCPUs (Intel Xeon).", "BoltzTraP2, band interpolation and Boltzmann transport, 5 runs (4 atoms, 3 bands): from 6 s (195 irreducible k-points) to 24 s (1,240 irreducible k-points) on 4 vCPUs (AMD EPYC), summing to 53 s.", "Together these used 15 vCPU-minutes."]}}